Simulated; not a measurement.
{"series": "The ions of VCl₄₋ₙ(NCO)ₙ, in the gas", "what_changes": "the number of Cl ligands that NCO replaces, n", "about": "These values are gathered from the members' own records, and the series may have further members that aren't given here. A pair of members is compared in the methods that have both. The methods disagree on it if two put it in opposite orders, each by more than any stated margin, and it's otherwise too close to tell if one is within that margin. Signs are counted likewise. A percentage is null where the mean size is within the margin. Agreement between methods doesn't show that they're right.", "quantities": [{"quantity": "the vertical ionisation energy, in eV", "methods_and_checks": ["Single points in PySCF, in a triple-zeta basis with diffuse functions (quadruple zeta for CCSD(T)), on ωB97X-D3(BJ) structures, with a shared spin–orbit shift and, unless the value is vertical, zero-point energy. A member may never have been made. The check that follows covers only the members that are marked as within it. On 24 measured vertical ionisation energies of transition metals' compounds (d⁰ and d¹⁰ halides and oxides, metallocenes and two carbonyls), ωB97M-V is off by a mean of 0.22 eV (2.3%), which passes the limit of 5% that was set beforehand, as do its trends."], "members": [{"member": "VCl4", "note": "ωB97M-V is 0.75 eV from CCSD(T) for this value, so the main value is unsure. CCSD(T) is unsure, since its triples move it by 1.27 eV for this value.", "ωB97M-V": 9.72, "PBE0-D3(BJ)": 9.44, "r²SCAN-D4": 8.86, "B2GP-PLYP-D3(BJ)": 8.36, "CCSD(T)": 8.97}, {"member": "VCl3(NCO)", "note": "ωB97M-V is 0.78 eV from CCSD(T) for this value, so the main value is unsure. CCSD(T) is unsure, since its triples move it by 1.30 eV for this value.", "ωB97M-V": 9.59, "PBE0-D3(BJ)": 9.3, "r²SCAN-D4": 8.69, "B2GP-PLYP-D3(BJ)": 8.24, "CCSD(T)": 8.82}, {"member": "V(NCO)4", "note": "ωB97M-V lies 0.38 eV outside the other functionals' range for this value, so the main value is unsure. In smaller compounds of transition metals where it did so, CCSD(T) usually lay towards the others.", "ωB97M-V": 9.23, "PBE0-D3(BJ)": 8.84, "r²SCAN-D4": 8.18, "B2GP-PLYP-D3(BJ)": 7.78}], "agreement": {"margin": 0.05, "all methods": {"on_each_member's_sign": {"agree": 3, "disagree": 0}, "on_each_pair's_order": {"agree": 3, "disagree": 0}}, "PBE0-D3(BJ) against ωB97M-V": {"on_each_member's_sign": {"agree": 3, "disagree": 0}, "on_each_pair's_order": {"agree": 3, "disagree": 0}, "mean_difference": -0.32, "mean_absolute_difference_as_percent_of_the_mean_size": 3.4, "mean_absolute_difference_in_changes_between_members_as_percent_of_their_mean_size": 22.4}, "r²SCAN-D4 against ωB97M-V": {"on_each_member's_sign": {"agree": 3, "disagree": 0}, "on_each_pair's_order": {"agree": 3, "disagree": 0}, "mean_difference": -0.937, "mean_absolute_difference_as_percent_of_the_mean_size": 9.8, "mean_absolute_difference_in_changes_between_members_as_percent_of_their_mean_size": 38.8}, "B2GP-PLYP-D3(BJ) against ωB97M-V": {"on_each_member's_sign": {"agree": 3, "disagree": 0}, "on_each_pair's_order": {"agree": 3, "disagree": 0}, "mean_difference": -1.39, "mean_absolute_difference_as_percent_of_the_mean_size": 14.6, "mean_absolute_difference_in_changes_between_members_as_percent_of_their_mean_size": 20.4}, "CCSD(T) against ωB97M-V": {"on_each_member's_sign": {"agree": 2, "disagree": 0}, "on_each_pair's_order": {"agree": 1, "disagree": 0}, "mean_difference": -0.76, "mean_absolute_difference_as_percent_of_the_mean_size": 7.9, "mean_absolute_difference_in_changes_between_members_as_percent_of_their_mean_size": 15.4}}}, {"quantity": "the adiabatic ionisation energy, in eV", "methods_and_checks": ["Single points in PySCF, in a triple-zeta basis with diffuse functions (quadruple zeta for CCSD(T)), on ωB97X-D3(BJ) structures, with a shared spin–orbit shift and, unless the value is vertical, zero-point energy. A member may never have been made. Each ion has the lowest form that any start reached. Other isomers weren't searched for, and may lie lower. The check that follows covers only the members that are marked as within it. On 23 measured adiabatic ionisation energies of transition metals' compounds (small oxides, carbonyls, Cp compounds and three monofluorides), ωB97M-V is off by a mean of 0.22 eV (2.9%), which passes the limit of 5% that was set beforehand, as do its trends."], "members": [{"member": "VCl4", "note": "ωB97M-V is 0.60 eV from CCSD(T) for this value, so the main value is unsure. CCSD(T) is unsure, since its triples move it by 1.00 eV for this value.", "ωB97M-V": 9.51, "PBE0-D3(BJ)": 9.27, "r²SCAN-D4": 8.8, "B2GP-PLYP-D3(BJ)": 8.42, "CCSD(T)": 8.9}, {"member": "VCl3(NCO)", "note": "ωB97M-V is 0.60 eV from CCSD(T) for this value, so the main value is unsure. CCSD(T) is unsure, since its triples move it by 1.01 eV for this value.", "ωB97M-V": 9.26, "PBE0-D3(BJ)": 9.0, "r²SCAN-D4": 8.53, "B2GP-PLYP-D3(BJ)": 8.18, "CCSD(T)": 8.66}, {"member": "V(NCO)4", "ωB97M-V": 8.75, "PBE0-D3(BJ)": 8.46, "r²SCAN-D4": 7.99, "B2GP-PLYP-D3(BJ)": 7.71}], "agreement": {"margin": 0.05, "all methods": {"on_each_member's_sign": {"agree": 3, "disagree": 0}, "on_each_pair's_order": {"agree": 3, "disagree": 0}}, "PBE0-D3(BJ) against ωB97M-V": {"on_each_member's_sign": {"agree": 3, "disagree": 0}, "on_each_pair's_order": {"agree": 3, "disagree": 0}, "mean_difference": -0.263, "mean_absolute_difference_as_percent_of_the_mean_size": 2.9, "mean_absolute_difference_in_changes_between_members_as_percent_of_their_mean_size": 6.6}, "r²SCAN-D4 against ωB97M-V": {"on_each_member's_sign": {"agree": 3, "disagree": 0}, "on_each_pair's_order": {"agree": 3, "disagree": 0}, "mean_difference": -0.733, "mean_absolute_difference_as_percent_of_the_mean_size": 8.0, "mean_absolute_difference_in_changes_between_members_as_percent_of_their_mean_size": 6.6}, "B2GP-PLYP-D3(BJ) against ωB97M-V": {"on_each_member's_sign": {"agree": 3, "disagree": 0}, "on_each_pair's_order": {"agree": 3, "disagree": 0}, "mean_difference": -1.07, "mean_absolute_difference_as_percent_of_the_mean_size": 11.7, "mean_absolute_difference_in_changes_between_members_as_percent_of_their_mean_size": 6.6}, "CCSD(T) against ωB97M-V": {"on_each_member's_sign": {"agree": 2, "disagree": 0}, "on_each_pair's_order": {"agree": 1, "disagree": 0}, "mean_difference": -0.605, "mean_absolute_difference_as_percent_of_the_mean_size": 6.4, "mean_absolute_difference_in_changes_between_members_as_percent_of_their_mean_size": 4.0}}}, {"quantity": "the adiabatic electron affinity, in eV", "methods_and_checks": ["Single points in PySCF, in a triple-zeta basis with diffuse functions (quadruple zeta for CCSD(T)), on ωB97X-D3(BJ) structures, with a shared spin–orbit shift and, unless the value is vertical, zero-point energy. A member may never have been made. Each ion has the lowest form that any start reached. Other isomers weren't searched for, and may lie lower. The check that follows covers only the members that are marked as within it. On 36 measured adiabatic electron affinities of transition metals' compounds (mostly oxides and carbonyls, with only two halides), ωB97M-V is off by a mean of 0.20 eV (9.8%), which passes the limit of 12% that was set beforehand, as do its trends."], "members": [{"member": "VCl4", "note": "ωB97M-V is 0.41 eV from CCSD(T) for this value, so the main value is unsure. CCSD(T) is unsure, since its triples move it by 0.87 eV for this value.", "ωB97M-V": 4.28, "PBE0-D3(BJ)": 3.98, "r²SCAN-D4": 3.58, "B2GP-PLYP-D3(BJ)": 3.73, "CCSD(T)": 3.87}, {"member": "VCl3(NCO)", "note": "ωB97M-V is 0.36 eV from CCSD(T) for this value, so the main value is unsure. CCSD(T) is unsure, since its triples move it by 0.86 eV for this value.", "ωB97M-V": 4.3, "PBE0-D3(BJ)": 3.99, "r²SCAN-D4": 3.58, "B2GP-PLYP-D3(BJ)": 3.79, "CCSD(T)": 3.93}, {"member": "V(NCO)4", "note": "ωB97M-V lies 0.36 eV outside the other functionals' range for this value, so the main value is unsure. In smaller compounds of transition metals where it did so, CCSD(T) usually lay towards the others.", "ωB97M-V": 4.39, "PBE0-D3(BJ)": 4.03, "r²SCAN-D4": 3.58, "B2GP-PLYP-D3(BJ)": 4.01}], "agreement": {"margin": 0.05, "all methods": {"on_each_member's_sign": {"agree": 3, "disagree": 0}, "on_each_pair's_order": {"agree": 0, "disagree": 0, "too_close_to_tell": 3}}, "PBE0-D3(BJ) against ωB97M-V": {"on_each_member's_sign": {"agree": 3, "disagree": 0}, "on_each_pair's_order": {"agree": 0, "disagree": 0, "too_close_to_tell": 3}, "mean_difference": -0.323, "mean_absolute_difference_as_percent_of_the_mean_size": 7.5, "mean_absolute_difference_in_changes_between_members_as_percent_of_their_mean_size": 54.5}, "r²SCAN-D4 against ωB97M-V": {"on_each_member's_sign": {"agree": 3, "disagree": 0}, "on_each_pair's_order": {"agree": 0, "disagree": 0, "too_close_to_tell": 3}, "mean_difference": -0.743, "mean_absolute_difference_as_percent_of_the_mean_size": 17.2, "mean_absolute_difference_in_changes_between_members_as_percent_of_their_mean_size": 100.0}, "B2GP-PLYP-D3(BJ) against ωB97M-V": {"on_each_member's_sign": {"agree": 3, "disagree": 0}, "on_each_pair's_order": {"agree": 2, "disagree": 0, "too_close_to_tell": 1}, "mean_difference": -0.48, "mean_absolute_difference_as_percent_of_the_mean_size": 11.1, "mean_absolute_difference_in_changes_between_members_as_percent_of_their_mean_size": 154.5}, "CCSD(T) against ωB97M-V": {"on_each_member's_sign": {"agree": 2, "disagree": 0}, "on_each_pair's_order": {"agree": 0, "disagree": 0, "too_close_to_tell": 1}, "mean_difference": -0.39, "mean_absolute_difference_as_percent_of_the_mean_size": 9.1, "mean_absolute_difference_in_changes_between_members_as_percent_of_their_mean_size": null}}}, {"quantity": "the peak of the total cross section for ionisation by electrons, in Å²", "methods_and_checks": ["The binary-encounter-Bethe (BEB) model, on PySCF's Hartree–Fock orbitals with its threshold moved to DFT's ionisation energy, or on G₀W₀'s levels from ωB97X-D3(BJ). Both have core potentials beyond Ne. On 1 measured peak cross section of a transition metal's compound, BEB on Hartree–Fock's levels is off by 0.30 Å² (2.0%), but that is too few to judge."], "members": [{"member": "VCl4", "BEB on Hartree–Fock's levels": 14.3, "BEB on G₀W₀'s levels": 16.6}, {"member": "VCl3(NCO)", "BEB on Hartree–Fock's levels": 15.1, "BEB on G₀W₀'s levels": 17.6}, {"member": "V(NCO)4", "BEB on Hartree–Fock's levels": 17.8, "BEB on G₀W₀'s levels": 21.5}], "agreement": {"BEB on G₀W₀'s levels against BEB on Hartree–Fock's levels": {"on_each_member's_sign": {"agree": 3, "disagree": 0}, "on_each_pair's_order": {"agree": 3, "disagree": 0}, "mean_difference": 2.83, "mean_absolute_difference_as_percent_of_the_mean_size": 18.0, "mean_absolute_difference_in_changes_between_members_as_percent_of_their_mean_size": 40.0}}}, {"quantity": "the mean static electronic polarisability, in Å³", "methods_and_checks": ["ωB97M-V without its VV10 term, in PySCF, with all electrons in x2c-TZVPPall and diffuse functions. The polarisability is the electronic part alone, from the dipole in small static fields. The check that follows covers only the members that are marked as within it. On 16 measured polarisabilities (of hydrides, halides, three metallocenes and OsO4), ωB97M-V is off by a mean of 0.31 Å³ (3.6%), which passes the limit of 6% that was set beforehand, as do its trends."], "members": [{"member": "VCl4", "ωB97M-V": 14.3}, {"member": "VCl3(NCO)", "ωB97M-V": 15.9}, {"member": "V(NCO)4", "ωB97M-V": 21.9}]}]}